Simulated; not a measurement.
{"formula": "Rb6OCl3", "space_group": "R-3c", "property": "electric field gradients and quadrupole couplings", "method": {"name": "r²SCAN+rVV10", "program": "dft", "known_error": "In our tests on 74 crystals, none a known magnet or with a U, 83 quadrupole couplings lay typically 10% from the measured ones, but small ones can be far off, and in four salts with nearly degenerate d orbitals Fe's Mössbauer splittings were mostly 1.6 to 3 times too large."}, "notes": ["The gradients are for atoms at rest. Vzz is the tensor's principal value of largest size. A coupling is the size of eQVzz/h, for the isotope's tabulated quadrupole moment Q (Stone, IAEA, INDC(NDS)-0833, 2021).", "The gradients are those of the magnetic state, whose order, uneven filling of the orbitals or slight distortion can give a site a gradient or an asymmetry that the structure's symmetry forbids. Where it makes a site's atoms differ, the largest is given. An NQR line leaves out the hyperfine field of that order, which would split it.", "The remaining notes are on the crystal's structure and ground state.", "r²SCAN+rVV10 can choose the wrong magnetic order, or give one to a crystal that really has none."], "caution": "The crystal's structure or ground state is in some doubt; see the notes after the results.", "structure": {"cell": {"a": 12.539, "c": 15.554}, "sites": [["Rb", "36f", 0.0301, 0.1877, 0.3996], ["O", "6b", 0, 0, 0], ["Cl", "18e", 0.3795, 0, 0.25]], "relaxed_in": "r²SCAN+rVV10", "starting_structure": "a calculated one from the Alexandria database"}, "values": {"sites": {"Rb": {"Vzz_1e21_V_per_m2": -6.76, "asymmetry": 0.17, "isotope": "87Rb", "quadrupole_coupling_size_MHz": 21.8, "highest_NQR_line_MHz": 11.0}, "O": {"Vzz_1e21_V_per_m2": 0.29, "asymmetry": 0.0, "isotope": "17O", "quadrupole_coupling_size_MHz": 0.181, "highest_NQR_line_MHz": 0.054}, "Cl": {"Vzz_1e21_V_per_m2": -0.59, "asymmetry": 0.28, "Vzz_axis": "at 49° to its shortest bond (to Rb)", "isotope": "35Cl", "quadrupole_coupling_size_MHz": 1.16, "highest_NQR_line_MHz": 0.586}}}, "ground_state": {"method": "r²SCAN+rVV10", "program": "dft", "energy_above_hull_meV_per_atom": 18, "magnetic_order": "antiferromagnetic"}, "notes_on_the_results": {"notes": ["By Löwdin's projections, Cl's p orbital along the axis of Vzz holds 1.93 electrons, and the two across it 1.94 each on average. These counts move charge from anions to cations, so they compare only between sites with like neighbours, and to about 0.03 electron. In our tests an imbalance of under 0.2 electron followed the gradient poorly.", "The remaining notes are on the crystal's structure and ground state.", "Each spin is spread over several atoms or lies between them. The spin density's absolute value adds up to 0.89 μB per formula unit, and the moments within atomic spheres, without their signs, to 0.06. The state that counts as parallel spins has a net moment of 0.99 μB per formula unit.", "In rougher runs, whose k-points may differ, another magnetic order lies only 1.3 meV per Rb above the one that is given, and has a gap in r²SCAN+rVV10 that is about 0.4 eV narrower."]}, "run_times": {"this_property": ["r²SCAN+rVV10 single point with electric field gradients (20 atoms, 128 k-points, spin-polarised): 3.4 min on 4 vCPUs (Intel Xeon).", "r²SCAN+rVV10 single point (20 atoms, 128 k-points, spin-polarised): 8.1 min on 4 vCPUs (Intel Xeon).", "Together these used 46 vCPU-minutes."]}}